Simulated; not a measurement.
{"formula": "Cs2W3O9(TeO3)", "space_group": "P6_3", "property": "spin–orbit splittings at the band edges", "method": {"name": "r²SCAN with spin–orbit coupling", "program": "dft", "known_error": "In our tests on 11 semiconductors with no atom heavier than tellurium, r²SCAN's split-off energies were typically 5% under the measured ones (in Carrier and Wei, arXiv:cond-mat/0403409), while its gaps are usually too narrow, and its spin splittings have had only one test against measurement (Sakano et al., arXiv:1205.3005)."}, "notes": ["The bands, and so the gap, were made self-consistent with spin–orbit coupling, with no atom moved.", "Coordinates of k are in the reciprocal axes of the conventional cell.", "The remaining notes are on the crystal's structure and ground state.", "In a wide-gap oxide of Ti, V, Nb, Ta, Mo or W, the gap in r²SCAN is typically 0 to 15% below the measured edge of absorption, by our tests.", "With spin–orbit coupling a gap in r²SCAN is usually too narrow, so it needn't be nearer the real one than the gap without."], "caution": "The crystal's structure or ground state is in some doubt; see the notes after the results.", "values": {"r²SCAN_gap_without_the_coupling_eV": 3.2, "r²SCAN_gap_with_the_coupling_eV": 2.98, "valence_top_at": "near k = (0.08, 0.08, 0)", "conduction_bottom_at": "near k = (0.02, 0, 0)", "valence_spin_splitting_meV": 21, "valence_spin_splitting_coefficient_α_eV_Å": 0.09, "conduction_spin_splitting_meV": 7, "conduction_spin_splitting_coefficient_α_eV_Å": 0.18}, "structure": {"cell": {"a": 7.339, "c": 12.552}, "sites": [["Cs", "2b", "1/3", "2/3", 0], ["Cs", "2b", "1/3", "2/3", 0.3611], ["W", "6c", 0.147, 0.3382, 0.6664], ["Te", "2a", 0, 0, 0.431], ["O", "6c", 0.09, 0.5482, 0.6299], ["O", "6c", 0.1218, 0.2479, 0.1748], ["O", "6c", 0.1269, 0.8658, 0.5026], ["O", "6c", 0.1935, 0.3867, 0.8025]], "relaxed_in": "r²SCAN", "starting_structure": "a measured one from the Crystallography Open Database"}, "ground_state": {"method": "r²SCAN", "program": "dft", "energy_above_hull_meV_per_atom": 0, "magnetic_order": "none"}, "notes_on_the_results": {"notes": ["Without the coupling, neither edge is a threefold level that lies clear of the other bands, so no split-off energy is given.", "Spins at the valence edge: the band's two branches lie 21 meV apart. The edge lies 0.143 Å⁻¹ from Γ, where time reversal makes them meet, and 9.1 meV higher than the band there. Near Γ they part by 2αk, with a linear coefficient α of 0.09 eV Å across [0 0 1] and next to nothing along it. The spins circle round the point at right angles to k, in Rashba's pattern. Their component along any one axis makes up at most 49% of their squared length, with each direction of k weighted by its splitting squared. Rashba's pattern makes up 98% of the spins' squared length, with the same weights.", "Spins at the conduction edge: the band's two branches lie 7.2 meV apart. The edge lies 0.021 Å⁻¹ from Γ, where time reversal makes them meet, and 1.6 meV lower than the band there. Near Γ they part by 2αk, with a linear coefficient α of 0.18 eV Å across [0 0 1] and next to nothing along it. The two branches carry next to no spin. What they have is about 5% of a full spin, and its share on one axis, 90%, doesn't count.", "The remaining notes are on the crystal's structure and ground state.", "The ground state's band edges weren't searched for again with spin–orbit coupling, so its gap with that may be too wide."]}, "run_times": {"this_property": ["r²SCAN+SOC single point with band energies (36 atoms, 18 k-points, with a search for the band edges over many further k-points): 2.1 min on 16 vCPUs (AMD EPYC)."]}}